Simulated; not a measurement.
{"material": "amorphous Ho₀.₆Al₀.₄O₁.₅ on 3C-SiC", "family": "amorphous insulators on silicon, germanium and other cubic channels", "design": {"channel": "3C-SiC", "host": "Ho", "guest": "Al", "share": 0.4, "nitrogen": 0}, "what": "one cell of amorphous Ho₀.₆Al₀.₄O₁.₅", "formula": "Al17Ho25O63", "method": "Quenched from the melt with the learned potential PET-MAD, which also gave the vibrations, and relaxed with its cell in r²SCAN (our DFT code). The gap with vibrations is from one snapshot, so its difference from the gap at rest is noisy. A gap is at Γ. It passes over one filled level for every 20 anions, and up to as many empty ones that are spread over fewer than ten atoms. The optical permittivity is from r²SCAN in VASP.", "check_against_measurements": {"summary": "This method failed its check, against internal photoemission from one group on 12 channels and photoemission from seven groups on silicon. Between channels, a change in the insulator's conduction edge over the channel's valence edge was 0.68 eV off (root mean square), where 0.5 was allowed and predicting no change gives 0.70. A change of insulator was 0.69 eV off for electrons, against 0.64, and 0.87 for holes, against 0.92. Without silica, both were about twice as far off as predicting no change. Against internal photoemission, the conduction edges of insulators other than silica lay 0.5 eV too low on silicon, on average, and 0.5 eV too high on germanium. Barriers for holes were 0.7 eV too high on average, and Al₂O₃'s and HfO₂'s on silicon 0.9 to 2.3 eV too high. Nine of the alloy channels weren't compared, SiGe among them. The channel's gap, which the barrier for electrons subtracts, is unchecked, as are the density, the permittivity and the bonds.", "properties": {}}, "known_limit": "Where our DFT code holds a lanthanide's 4f shell in the core, it uses pslibrary's PAW files with an added f projector. That projector was set by agreement with VASP, so a repeat in VASP isn't wholly independent.", "caveats": ["The learned potential treated Ho as Y. DFT has Ho with its 4f shell in the core, so the edges leave out any 4f levels.", "By our own rule, a cell is partly crystallised if its cations' strongest Bragg peak is over half a perfect crystal's. Glassy ones have 0.15 to 0.4 of it, and some lie between.", "The hybrid's gaps of these glasses can miss those of real films by about 2 eV either way. Silica's is 9.9 eV against a measured 8.9 (Afanas'ev and Stesmans, 2000)."], "quench_ps": 13.8, "partly_crystallised": false, "density_g_cm3": 6.706, "optical_permittivity_zz": 3.407, "gap_ev": {"r2scan": 4.544, "hse06": 5.546, "dielectric_dependent_pbe0": 6.691, "dielectric_dependent_pbe0_with_vibrations": 6.414}, "cations": {"Al": {"anions_around": 4.176, "median_bond_angstrom": 1.77}, "Ho": {"anions_around": 6.64, "median_bond_angstrom": 2.287}}, "largest_force_left_ev_angstrom": 0.029, "structure_from_learned_potential": {"lattice_angstrom": [[11.242, 0.0, 0.0], [0.0, 11.242, 0.0], [0.0, 0.0, 11.242]], "sites_fractional": [["O", 0.5408, 0.7096, 0.0105], ["Ho", 0.0567, 0.5665, 0.3334], ["O", 0.685, 0.9673, 0.3315], ["O", 0.1871, 0.0401, 0.0143], ["O", 0.6643, 0.2735, 0.6555], ["O", 0.9814, 0.3842, 0.3729], ["Al", 0.2858, 0.0012, 0.6563], ["Al", 0.884, 0.3295, 0.4853], ["Ho", 0.8418, 0.5979, 0.0278], ["Al", 0.9848, 0.1423, 0.7953], ["Al", 0.9345, 0.8426, 0.2794], ["Al", 0.5604, 0.6418, 0.6016], ["Ho", 0.5662, 0.9089, 0.0039], ["O", 0.8588, 0.1762, 0.4889], ["O", 0.3472, 0.8608, 0.6598], ["O", 0.2007, 0.5942, 0.7646], ["Al", 0.2091, 0.1375, 0.8926], ["O", 0.6506, 0.7758, 0.5778], ["O", 0.8792, 0.4299, 0.6059], ["Ho", 0.8086, 0.4061, 0.2321], ["O", 0.4256, 0.2786, 0.137], ["O", 0.4625, 0.101, 0.2813], ["Ho", 0.5904, 0.3746, 0.0454], ["Al", 0.0534, 0.2638, 0.287], ["O", 0.6507, 0.277, 0.2185], ["O", 0.5376, 0.7019, 0.7555], ["O", 0.7013, 0.0303, 0.6572], ["O", 0.9248, 0.73, 0.6832], ["O", 0.6099, 0.1696, 0.4526], ["Ho", 0.0415, 0.8851, 0.7702], ["Ho", 0.2497, 0.7067, 0.6052], ["Al", 0.972, 0.7441, 0.532], ["O", 0.4122, 0.6057, 0.558], ["Ho", 0.0292, 0.0286, 0.4879], ["O", 0.806, 0.3884, 0.0225], ["O", 0.4595, 0.5239, 0.1768], ["O", 0.3296, 0.2355, 0.8868], ["O", 0.4231, 0.3305, 0.3908], ["Al", 0.7639, 0.5318, 0.513], ["O", 0.2357, 0.0266, 0.5092], ["Ho", 0.2797, 0.249, 0.5328], ["O", 0.8593, 0.2284, 0.7964], ["Ho", 0.6997, 0.7722, 0.378], ["Ho", 0.5594, 0.3738, 0.5266], ["O", 0.0658, 0.7596, 0.2858], ["Ho", 0.0439, 0.4983, 0.6848], ["O", 0.0814, 0.6188, 0.5254], ["Al", 0.5629, 0.6369, 0.1475], ["O", 0.6114, 0.582, 0.4475], ["O", 0.293, 0.7709, 0.3897], ["Al", 0.7202, 0.1535, 0.5663], ["O", 0.9358, 0.017, 0.8848], ["O", 0.9655, 0.4971, 0.8715], ["Ho", 0.3013, 0.4216, 0.8067], ["O", 0.7502, 0.3966, 0.4271], ["O", 0.9081, 0.8629, 0.4339], ["O", 0.1169, 0.1934, 0.409], ["O", 0.1944, 0.8219, 0.8765], ["O", 0.1951, 0.0409, 0.7723], ["O", 0.4719, 0.4803, 0.9048], ["Al", 0.5027, 0.2534, 0.2752], ["O", 0.0946, 0.8466, 0.5816], ["O", 0.3895, 0.9528, 0.0534], ["O", 0.1613, 0.2772, 0.1737], ["O", 0.1738, 0.3577, 0.6537], ["O", 0.6348, 0.2602, 0.8976], ["Ho", 0.7628, 0.391, 0.7948], ["Ho", 0.3053, 0.1066, 0.1581], ["Ho", 0.7374, 0.081, 0.8518], ["Ho", 0.0094, 0.3571, 0.0135], ["O", 0.1956, 0.4654, 0.9859], ["O", 0.5426, 0.0154, 0.8419], ["Al", 0.5481, 0.6145, 0.885], ["Ho", 0.8782, 0.901, 0.0317], ["O", 0.2471, 0.959, 0.2781], ["Al", 0.3218, 0.9291, 0.4165], ["O", 0.8572, 0.6403, 0.4484], ["Al", 0.5582, 0.037, 0.3855], ["O", 0.6902, 0.5456, 0.1469], ["O", 0.4181, 0.3463, 0.6575], ["O", 0.404, 0.1016, 0.6409], ["Al", 0.2535, 0.8939, 0.002], ["Ho", 0.5352, 0.9193, 0.6615], ["O", 0.827, 0.7675, 0.1918], ["Ho", 0.4897, 0.2033, 0.7795], ["O", 0.0825, 0.2278, 0.8825], ["O", 0.4721, 0.9345, 0.4611], ["O", 0.6753, 0.5331, 0.6487], ["O", 0.959, 0.7449, 0.947], ["O", 0.9212, 0.2429, 0.2008], ["O", 0.7335, 0.8623, 0.89], ["Ho", 0.7515, 0.727, 0.7578], ["O", 0.2225, 0.7717, 0.1015], ["O", 0.9367, 0.9818, 0.2105], ["O", 0.2387, 0.5343, 0.298], ["Ho", 0.4164, 0.6092, 0.3581], ["Ho", 0.779, 0.1033, 0.2256], ["Al", 0.2096, 0.8071, 0.2527], ["O", 0.9717, 0.5121, 0.1543], ["O", 0.7054, 0.5775, 0.8834], ["O", 0.9954, 0.059, 0.6656], ["Ho", 0.1323, 0.6504, 0.9481], ["O", 0.7205, 0.03, 0.0576], ["O", 0.5438, 0.7354, 0.2649], ["Ho", 0.2933, 0.4253, 0.1466]]}, "structure_after_r2scan": {"lattice_angstrom": [[11.324, -0.106, -0.011], [-0.106, 11.145, -0.135], [-0.011, -0.135, 10.97]], "sites_fractional": [["O", 0.5443, 0.7161, 0.0211], ["Ho", 0.0668, 0.563, 0.3316], ["O", 0.6924, 0.9589, 0.3359], ["O", 0.1822, 0.0388, 0.0145], ["O", 0.6635, 0.2735, 0.6529], ["O", 0.9864, 0.3833, 0.374], ["Al", 0.2873, 0.0023, 0.6597], ["Al", 0.8837, 0.3279, 0.4828], ["Ho", 0.8426, 0.6062, 0.035], ["Al", 0.9804, 0.1468, 0.7916], ["Al", 0.9351, 0.8398, 0.2768], ["Al", 0.5574, 0.6387, 0.6065], ["Ho", 0.5664, 0.9178, 0.0121], ["O", 0.8546, 0.1731, 0.4764], ["O", 0.3487, 0.8631, 0.6609], ["O", 0.1988, 0.5887, 0.764], ["Al", 0.2037, 0.1415, 0.8948], ["O", 0.6481, 0.7745, 0.581], ["O", 0.8768, 0.4279, 0.6095], ["Ho", 0.8135, 0.4092, 0.231], ["O", 0.431, 0.2746, 0.1346], ["O", 0.4799, 0.0836, 0.2574], ["Ho", 0.5937, 0.381, 0.0521], ["Al", 0.0565, 0.2613, 0.2822], ["O", 0.6561, 0.2789, 0.2165], ["O", 0.5367, 0.7037, 0.7623], ["O", 0.6998, 0.0315, 0.6563], ["O", 0.9192, 0.739, 0.6835], ["O", 0.6118, 0.1654, 0.4409], ["Ho", 0.0343, 0.8896, 0.767], ["Ho", 0.2451, 0.7087, 0.6143], ["Al", 0.9703, 0.7406, 0.5313], ["O", 0.4065, 0.6119, 0.5637], ["Ho", 0.0344, 0.0233, 0.4803], ["O", 0.8069, 0.3964, 0.0218], ["O", 0.4644, 0.5229, 0.1797], ["O", 0.3256, 0.2401, 0.8908], ["O", 0.4221, 0.3073, 0.3905], ["Al", 0.7619, 0.5273, 0.5173], ["O", 0.2372, 0.027, 0.5097], ["Ho", 0.2832, 0.2408, 0.5302], ["O", 0.8589, 0.2345, 0.7973], ["Ho", 0.7062, 0.7697, 0.3867], ["Ho", 0.5587, 0.3668, 0.5224], ["O", 0.0654, 0.7578, 0.2847], ["Ho", 0.0471, 0.488, 0.682], ["O", 0.078, 0.6154, 0.5281], ["Al", 0.5672, 0.6397, 0.1568], ["O", 0.6039, 0.5683, 0.4537], ["O", 0.2898, 0.7678, 0.387], ["Al", 0.7187, 0.1517, 0.5615], ["O", 0.9304, 0.0231, 0.8827], ["O", 0.968, 0.5028, 0.8712], ["Ho", 0.3008, 0.4236, 0.8051], ["O", 0.7515, 0.3925, 0.4252], ["O", 0.9065, 0.8578, 0.4343], ["O", 0.1193, 0.1879, 0.403], ["O", 0.1864, 0.8168, 0.862], ["O", 0.1914, 0.0411, 0.7723], ["O", 0.4697, 0.4808, 0.9102], ["Al", 0.511, 0.2405, 0.2709], ["O", 0.0954, 0.8462, 0.5778], ["O", 0.3843, 0.9531, 0.0395], ["O", 0.1644, 0.2787, 0.1681], ["O", 0.1758, 0.3523, 0.6511], ["O", 0.6372, 0.2664, 0.899], ["Ho", 0.7635, 0.3959, 0.799], ["Ho", 0.3085, 0.1036, 0.1542], ["Ho", 0.7345, 0.088, 0.8548], ["Ho", 0.0078, 0.3619, 0.0127], ["O", 0.1921, 0.4681, 0.984], ["O", 0.5435, 0.023, 0.8471], ["Al", 0.5479, 0.617, 0.8927], ["Ho", 0.8738, 0.9101, 0.0316], ["O", 0.2518, 0.958, 0.2761], ["Al", 0.3224, 0.9257, 0.4181], ["O", 0.8534, 0.6358, 0.4493], ["Al", 0.5612, 0.0255, 0.3769], ["O", 0.6932, 0.5493, 0.1576], ["O", 0.4195, 0.3476, 0.6573], ["O", 0.4058, 0.1031, 0.6441], ["Al", 0.2478, 0.8929, 0.9902], ["Ho", 0.5351, 0.9201, 0.6661], ["O", 0.8282, 0.7665, 0.1836], ["Ho", 0.4873, 0.2098, 0.7863], ["O", 0.081, 0.2319, 0.8809], ["O", 0.471, 0.9354, 0.462], ["O", 0.6779, 0.5364, 0.6568], ["O", 0.9523, 0.7525, 0.9444], ["O", 0.9239, 0.2457, 0.1928], ["O", 0.7265, 0.8706, 0.8926], ["Ho", 0.7497, 0.7284, 0.7626], ["O", 0.2169, 0.7711, 0.092], ["O", 0.9376, 0.9848, 0.2189], ["O", 0.244, 0.528, 0.2942], ["Ho", 0.4143, 0.611, 0.3627], ["Ho", 0.7836, 0.1075, 0.2411], ["Al", 0.2083, 0.8061, 0.2475], ["O", 0.9739, 0.5181, 0.1554], ["O", 0.7035, 0.582, 0.8922], ["O", 0.994, 0.0622, 0.6585], ["Ho", 0.1213, 0.6486, 0.9428], ["O", 0.7226, 0.0377, 0.066], ["O", 0.5454, 0.7367, 0.2796], ["Ho", 0.3, 0.4212, 0.1367]]}, "run_times": ["r²SCAN and HSE06 on the channel's crystal in our DFT code (8 atoms): 9 s on 16 vCPUs (AMD EPYC).", "melt, quench and vibrations of the glass with PET-MAD, 6 runs (105 atoms): 2,509 to 5,559 s each on 4 vCPUs (AMD EPYC).", "r²SCAN relaxation of the glass in our DFT code, 6 runs (105 atoms): 148 to 268 s each on 16 vCPUs (AMD EPYC, Intel Xeon).", "levels of the glass in our DFT code, once with HSE06 and twice with dielectric-dependent PBE0, 6 runs (105 atoms): 164 to 646 s each on 16 vCPUs (AMD EPYC, Intel Xeon).", "melt and quench of the insulator on the channel with PET-MAD, 10 runs (235 atoms): 558 to 3,200 s each on 16 vCPUs (AMD EPYC, Intel Xeon).", "r²SCAN relaxation of the stack in our DFT code, 10 runs (235 atoms): 97 to 312 s each on 16 vCPUs (AMD EPYC, Intel Xeon)."]}